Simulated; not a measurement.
{"material": "amorphous Ti₀.₇Hf₀.₃O₁.₇₁N₀.₁₉ on InGaP₂", "family": "amorphous insulators on silicon, germanium and other cubic channels", "design": {"channel": "InGaP2", "host": "Ti", "guest": "Hf", "share": 0.3, "nitrogen": 0.1}, "what": "one periodic stack of amorphous Ti₀.₇Hf₀.₃O₁.₇₁N₀.₁₉ and InGaP₂(001), with two interfaces", "formula": "Ga24Hf14In24Ti32N10O89P40", "method": "A stack is periodic, with two abrupt interfaces on InGaP₂(001), and has no native oxide, interlayer, hydrogen or fixed charge. Both of the channel's faces end in Ga and In. The insulator has just enough extra anions to take the electrons of the faces' cut bonds. The channel is an unstrained, ordered cell of eight atoms, and not a random alloy. The insulator was melted and quenched between the faces by the learned potential PET-MAD, with every mass set to 25 u, under restraints that keep the channel whole, its back bonds free of anions, the anions apart and the film unpolarised. Then r²SCAN relaxed it for up to about eight steps at one k-point, with the channel's inner planes held, and lined up the two sides by the potentials at their atoms. The insulator's edges are medians over 6 cells of the glass alone, which PET-MAD quenched and r²SCAN relaxed. They are from PBE0 with 1/ε∞ of exact exchange, in one snapshot of PET-MAD's zero-point and 300 K vibrations. The channel's edges are HSE06's at r²SCAN's lattice, with the valence edge raised as spin–orbit coupling raises r²SCAN's. The code is our DFT code, but for the channel's lattice and spin–orbit shift and the glass's ε∞, which are VASP's.", "check_against_measurements": {"summary": "This method failed its check, against internal photoemission from one group on 12 channels and photoemission from seven groups on silicon. Between channels, a change in the insulator's conduction edge over the channel's valence edge was 0.68 eV off (root mean square), where 0.5 was allowed and predicting no change gives 0.70. A change of insulator was 0.69 eV off for electrons, against 0.64, and 0.87 for holes, against 0.92. Without silica, both were about twice as far off as predicting no change. Against internal photoemission, the conduction edges of insulators other than silica lay 0.5 eV too low on silicon, on average, and 0.5 eV too high on germanium. Barriers for holes were 0.7 eV too high on average, and Al₂O₃'s and HfO₂'s on silicon 0.9 to 2.3 eV too high. Nine of the alloy channels weren't compared, SiGe among them. The channel's gap, which the barrier for electrons subtracts, is unchecked, as are the density, the permittivity and the bonds.", "properties": {}}, "caveats": ["The potential feels no long-range field, and it sets where the ions near the interface end up, and so the interface's dipole. Melting eight pairs again in r²SCAN moved their mean barriers by up to 0.7 eV, and the standard errors leave that out.", "A stack has a gap if r²SCAN gives it over 0.3 eV at its one k-point. The others are averaged in, and the mean is unsound if they are the majority.", "By our own rule, a cell is partly crystallised if its cations' strongest Bragg peak is over half a perfect crystal's. Glassy ones have 0.15 to 0.4 of it, and some lie between.", "The hybrid's gaps of these glasses can miss those of real films by about 2 eV either way. Silica's is 9.9 eV against a measured 8.9 (Afanas'ev and Stesmans, 2000)."], "this_stack": {"electron_barrier_ev": 0.973, "hole_barrier_ev": 1.531, "r2scan_gap_at_one_k_point_ev": 1.797}, "mean_of_all_stacks": {"electron_barrier_ev": 0.681, "hole_barrier_ev": 1.821, "percent_with_a_gap": 100.0}, "partly_crystallised": false, "strongest_bragg_peak_of_the_cations": 0.203, "mean_atom_of_the_channel_faces": {"bonds_to_insulator_anions": 2.312, "bonds_to_insulator_cations": 0.25, "bonds_along_the_face": 0.0, "share_with_under_four_bonds": 0.0}, "largest_force_left_ev_angstrom": 0.09, "quench_ps": 14.1, "structure_from_learned_potential": {"lattice_angstrom": [[11.355, 0.0, 0.0], [0.0, 11.355, 0.0], [0.0, 0.0, 31.312]], "sites_fractional": [["Ga", 0.9996, 0.0187, 0.4487], ["In", 0.2222, 0.2145, 0.4661], ["Ga", 0.0319, 0.5161, 0.4477], ["In", 0.2508, 0.7588, 0.4551], ["Ga", 0.5071, 0.0043, 0.4421], ["In", 0.7178, 0.2405, 0.4609], ["Ga", 0.5106, 0.5224, 0.4428], ["In", 0.7359, 0.7532, 0.4575], ["P", 0.1225, 0.3631, 0.4097], ["P", 0.3777, 0.1378, 0.4097], ["P", 0.1145, 0.8814, 0.4084], ["P", 0.3852, 0.6434, 0.4044], ["P", 0.6153, 0.3743, 0.4071], ["P", 0.8741, 0.1383, 0.4075], ["P", 0.6194, 0.8703, 0.4031], ["P", 0.893, 0.6404, 0.4117], ["Ga", 0.9998, 0.2513, 0.3627], ["In", 0.2539, 0.0049, 0.3627], ["Ga", 0.0015, 0.755, 0.3622], ["In", 0.2504, 0.498, 0.3639], ["Ga", 0.4976, 0.252, 0.3622], ["In", 0.7542, 0.0037, 0.3617], ["Ga", 0.5032, 0.7547, 0.3589], ["In", 0.7584, 0.5055, 0.3646], ["P", 0.1144, 0.125, 0.3173], ["P", 0.3856, 0.375, 0.3173], ["P", 0.1144, 0.625, 0.3173], ["P", 0.3856, 0.875, 0.3173], ["P", 0.6144, 0.125, 0.3173], ["P", 0.8856, 0.375, 0.3173], ["P", 0.6144, 0.625, 0.3173], ["P", 0.8856, 0.875, 0.3173], ["Ga", 0.0, 0.0, 0.272], ["In", 0.25, 0.25, 0.272], ["Ga", 0.0, 0.5, 0.272], ["In", 0.25, 0.75, 0.272], ["Ga", 0.5, 0.0, 0.272], ["In", 0.75, 0.25, 0.272], ["Ga", 0.5, 0.5, 0.272], ["In", 0.75, 0.75, 0.272], ["P", 0.1144, 0.375, 0.2266], ["P", 0.3856, 0.125, 0.2266], ["P", 0.1144, 0.875, 0.2266], ["P", 0.3856, 0.625, 0.2266], ["P", 0.6144, 0.375, 0.2266], ["P", 0.8856, 0.125, 0.2266], ["P", 0.6144, 0.875, 0.2266], ["P", 0.8856, 0.625, 0.2266], ["Ga", 0.0, 0.25, 0.1813], ["In", 0.25, 0.0, 0.1813], ["Ga", 0.0, 0.75, 0.1813], ["In", 0.25, 0.5, 0.1813], ["Ga", 0.5, 0.25, 0.1813], ["In", 0.75, 0.0, 0.1813], ["Ga", 0.5, 0.75, 0.1813], ["In", 0.75, 0.5, 0.1813], ["P", 0.1144, 0.125, 0.136], ["P", 0.3856, 0.375, 0.136], ["P", 0.1144, 0.625, 0.136], ["P", 0.3856, 0.875, 0.136], ["P", 0.6144, 0.125, 0.136], ["P", 0.8856, 0.375, 0.136], ["P", 0.6144, 0.625, 0.136], ["P", 0.8856, 0.875, 0.136], ["Ga", 0.0083, 0.9918, 0.0933], ["In", 0.2556, 0.2458, 0.091], ["Ga", 0.0042, 0.4965, 0.0892], ["In", 0.2577, 0.7423, 0.0878], ["Ga", 0.5049, 0.9929, 0.0926], ["In", 0.7585, 0.2452, 0.0906], ["Ga", 0.5034, 0.4983, 0.0898], ["In", 0.7555, 0.743, 0.0893], ["P", 0.1289, 0.3765, 0.0429], ["P", 0.397, 0.1167, 0.0487], ["P", 0.1289, 0.8817, 0.0467], ["P", 0.3906, 0.6106, 0.0365], ["P", 0.6318, 0.3842, 0.0463], ["P", 0.8955, 0.1115, 0.0496], ["P", 0.6166, 0.8723, 0.0456], ["P", 0.8925, 0.6186, 0.0412], ["Ga", 0.031, 0.222, 0.0086], ["In", 0.2566, 0.0134, 0.9971], ["Ga", 0.9989, 0.7707, 0.0044], ["In", 0.2946, 0.4468, 0.9896], ["Ga", 0.5306, 0.2371, 0.0096], ["In", 0.7716, 0.9787, 0.0011], ["Ga", 0.519, 0.7392, 0.9979], ["In", 0.7472, 0.5107, 0.9915], ["O", 0.9467, 0.4544, 0.7655], ["O", 0.4118, 0.2554, 0.5785], ["N", 0.4092, 0.0633, 0.9463], ["Ti", 0.5575, 0.1274, 0.8482], ["Ti", 0.5252, 0.8686, 0.6244], ["O", 0.6858, 0.3689, 0.5159], ["O", 0.5365, 0.5845, 0.5543], ["O", 0.0462, 0.9687, 0.7505], ["O", 0.5741, 0.0344, 0.633], ["Ti", 0.9504, 0.4376, 0.7031], ["O", 0.948, 0.4813, 0.4959], ["O", 0.1748, 0.5827, 0.4733], ["O", 0.3117, 0.3767, 0.7054], ["O", 0.7163, 0.6129, 0.6621], ["O", 0.5078, 0.5202, 0.7995], ["O", 0.2924, 0.1053, 0.5196], ["O", 0.5284, 0.9937, 0.8806], ["Ti", 0.9708, 0.8228, 0.9235], ["Ti", 0.064, 0.4552, 0.8061], ["O", 0.8089, 0.0849, 0.6772], ["Ti", 0.6502, 0.9338, 0.7995], ["Ti", 0.9476, 0.5658, 0.5438], ["O", 0.2473, 0.1079, 0.6106], ["O", 0.6629, 0.1514, 0.9794], ["O", 0.7859, 0.6272, 0.5436], ["O", 0.7675, 0.4679, 0.7232], ["Hf", 0.9645, 0.1052, 0.5438], ["O", 0.7337, 0.8017, 0.8206], ["O", 0.97, 0.9311, 0.5003], ["Hf", 0.0319, 0.1402, 0.9128], ["Ti", 0.2475, 0.2369, 0.5762], ["Ti", 0.6657, 0.7652, 0.9216], ["O", 0.816, 0.0073, 0.573], ["Ti", 0.7119, 0.0248, 0.5229], ["N", 0.8624, 0.1697, 0.8903], ["Ti", 0.3756, 0.909, 0.9177], ["Ti", 0.8556, 0.148, 0.8294], ["O", 0.1971, 0.8343, 0.7959], ["O", 0.4244, 0.3083, 0.9737], ["O", 0.6369, 0.5958, 0.473], ["O", 0.6758, 0.9284, 0.9411], ["O", 0.355, 0.8968, 0.74], ["O", 0.2712, 0.5503, 0.5646], ["Ti", 0.7808, 0.6613, 0.7136], ["Ti", 0.199, 0.934, 0.7211], ["Ti", 0.2703, 0.4883, 0.5099], ["O", 0.2327, 0.3366, 0.517], ["Ti", 0.4957, 0.1228, 0.5881], ["O", 0.9855, 0.5441, 0.8454], ["O", 0.6232, 0.19, 0.9017], ["O", 0.3819, 0.2846, 0.7872], ["O", 0.5421, 0.4099, 0.713], ["Hf", 0.5989, 0.6653, 0.8154], ["O", 0.0554, 0.7158, 0.9508], ["O", 0.652, 0.7945, 0.6031], ["Hf", 0.4135, 0.6012, 0.6], ["Ti", 0.5743, 0.06, 0.9341], ["O", 0.046, 0.2973, 0.7233], ["O", 0.3037, 0.9172, 0.8611], ["O", 0.9397, 0.6059, 0.697], ["Ti", 0.4035, 0.4976, 0.6895], ["O", 0.1237, 0.7655, 0.7163], ["O", 0.8645, 0.3061, 0.8224], ["O", 0.9324, 0.2289, 0.9618], ["O", 0.8852, 0.7209, 0.6148], ["O", 0.4835, 0.8026, 0.9442], ["O", 0.515, 0.5067, 0.6419], ["O", 0.8631, 0.3764, 0.6579], ["O", 0.4055, 0.2255, 0.867], ["Ti", 0.7762, 0.2411, 0.9341], ["Ti", 0.3749, 0.9191, 0.8008], ["O", 0.2157, 0.3454, 0.6169], ["O", 0.4112, 0.4805, 0.4864], ["O", 0.8939, 0.1287, 0.763], ["O", 0.0606, 0.9746, 0.5781], ["O", 0.7122, 0.4713, 0.594], ["Ti", 0.4851, 0.7697, 0.7313], ["O", 0.217, 0.912, 0.6642], ["O", 0.256, 0.8825, 0.9503], ["O", 0.9434, 0.7175, 0.7786], ["Hf", 0.8842, 0.6913, 0.8389], ["N", 0.1762, 0.1036, 0.7044], ["O", 0.0727, 0.23, 0.5638], ["N", 0.0152, 0.4697, 0.5846], ["N", 0.8503, 0.2361, 0.5832], ["O", 0.4833, 0.0392, 0.802], ["O", 0.6532, 0.2706, 0.6321], ["O", 0.9929, 0.9409, 0.6656], ["Hf", 0.8744, 0.9841, 0.7213], ["O", 0.068, 0.1281, 0.4847], ["O", 0.3009, 0.5542, 0.6476], ["O", 0.4081, 0.7698, 0.607], ["Ti", 0.2702, 0.219, 0.8241], ["Ti", 0.1265, 0.04, 0.6466], ["Hf", 0.1252, 0.9439, 0.8435], ["Ti", 0.1477, 0.5257, 0.6179], ["O", 0.4065, 0.9119, 0.4763], ["O", 0.146, 0.1487, 0.9708], ["N", 0.1381, 0.2995, 0.8068], ["O", 0.8234, 0.7407, 0.9018], ["O", 0.1563, 0.5709, 0.7821], ["O", 0.245, 0.3861, 0.9319], ["N", 0.704, 0.0738, 0.8275], ["O", 0.6333, 0.3135, 0.7907], ["Ti", 0.706, 0.3092, 0.5738], ["Ti", 0.1019, 0.7182, 0.7713], ["O", 0.4537, 0.9705, 0.5681], ["O", 0.5906, 0.6961, 0.8786], ["O", 0.4081, 0.6361, 0.7218], ["O", 0.5306, 0.8306, 0.6804], ["O", 0.012, 0.0791, 0.8315], ["Ti", 0.4995, 0.38, 0.7719], ["Ti", 0.0623, 0.8563, 0.5385], ["O", 0.7594, 0.396, 0.9408], ["N", 0.9041, 0.8801, 0.9731], ["O", 0.6535, 0.6646, 0.9699], ["O", 0.0143, 0.8067, 0.8559], ["O", 0.2161, 0.8462, 0.5174], ["Hf", 0.7422, 0.1023, 0.6216], ["Hf", 0.1781, 0.2833, 0.681], ["Ti", 0.7479, 0.6657, 0.6048], ["O", 0.6113, 0.0898, 0.4753], ["O", 0.1864, 0.1781, 0.8838], ["Hf", 0.6747, 0.4288, 0.6646], ["O", 0.6426, 0.6875, 0.7457], ["O", 0.043, 0.1958, 0.644], ["O", 0.8254, 0.1268, 0.5014], ["O", 0.7526, 0.5667, 0.8191], ["Hf", 0.3233, 0.2325, 0.9232], ["O", 0.7087, 0.8759, 0.5044], ["Hf", 0.0038, 0.7604, 0.6656], ["Ti", 0.9794, 0.3144, 0.6094], ["Ti", 0.3398, 0.9598, 0.5257], ["O", 0.0594, 0.9697, 0.9069], ["Hf", 0.7775, 0.4176, 0.7879], ["O", 0.8413, 0.8045, 0.7009], ["Hf", 0.0704, 0.1524, 0.765], ["O", 0.1118, 0.6769, 0.6254], ["N", 0.4993, 0.8119, 0.7947], ["O", 0.7155, 0.9517, 0.7497], ["Ti", 0.6605, 0.5299, 0.5277], ["N", 0.6326, 0.1504, 0.5604], ["O", 0.0254, 0.7022, 0.5362], ["O", 0.2279, 0.0717, 0.7998], ["O", 0.0853, 0.4463, 0.6674]]}, "structure_after_r2scan": {"lattice_angstrom": [[11.355, 0.0, 0.0], [0.0, 11.355, 0.0], [0.0, 0.0, 31.312]], "sites_fractional": [["Ga", 0.9911, 0.017, 0.4493], ["In", 0.2121, 0.2127, 0.4666], ["Ga", 0.0232, 0.5157, 0.4485], ["In", 0.2432, 0.757, 0.4553], ["Ga", 0.497, 0.0, 0.4423], ["In", 0.706, 0.2372, 0.4619], ["Ga", 0.4996, 0.5199, 0.4432], ["In", 0.7258, 0.7503, 0.4594], ["P", 0.1153, 0.3621, 0.4103], ["P", 0.3719, 0.1379, 0.4101], ["P", 0.1088, 0.8805, 0.409], ["P", 0.3785, 0.6431, 0.4045], ["P", 0.6084, 0.3732, 0.4079], ["P", 0.868, 0.1394, 0.4082], ["P", 0.6141, 0.8682, 0.4037], ["P", 0.8866, 0.6415, 0.4126], ["Ga", 0.9963, 0.2485, 0.3627], ["In", 0.2509, 0.0022, 0.3632], ["Ga", 0.9986, 0.7533, 0.3624], ["In", 0.2466, 0.4947, 0.3642], ["Ga", 0.4949, 0.2492, 0.3623], ["In", 0.7515, 0.0013, 0.3622], ["Ga", 0.5003, 0.7519, 0.3591], ["In", 0.7551, 0.503, 0.3655], ["P", 0.1144, 0.125, 0.3173], ["P", 0.3856, 0.375, 0.3173], ["P", 0.1144, 0.625, 0.3173], ["P", 0.3856, 0.875, 0.3173], ["P", 0.6144, 0.125, 0.3173], ["P", 0.8856, 0.375, 0.3173], ["P", 0.6144, 0.625, 0.3173], ["P", 0.8856, 0.875, 0.3173], ["Ga", 0.0, 0.0, 0.272], ["In", 0.25, 0.25, 0.272], ["Ga", 0.0, 0.5, 0.272], ["In", 0.25, 0.75, 0.272], ["Ga", 0.5, 0.0, 0.272], ["In", 0.75, 0.25, 0.272], ["Ga", 0.5, 0.5, 0.272], ["In", 0.75, 0.75, 0.272], ["P", 0.1144, 0.375, 0.2266], ["P", 0.3856, 0.125, 0.2266], ["P", 0.1144, 0.875, 0.2266], ["P", 0.3856, 0.625, 0.2266], ["P", 0.6144, 0.375, 0.2266], ["P", 0.8856, 0.125, 0.2266], ["P", 0.6144, 0.875, 0.2266], ["P", 0.8856, 0.625, 0.2266], ["Ga", 0.0, 0.25, 0.1813], ["In", 0.25, 0.0, 0.1813], ["Ga", 0.0, 0.75, 0.1813], ["In", 0.25, 0.5, 0.1813], ["Ga", 0.5, 0.25, 0.1813], ["In", 0.75, 0.0, 0.1813], ["Ga", 0.5, 0.75, 0.1813], ["In", 0.75, 0.5, 0.1813], ["P", 0.1144, 0.125, 0.136], ["P", 0.3856, 0.375, 0.136], ["P", 0.1144, 0.625, 0.136], ["P", 0.3856, 0.875, 0.136], ["P", 0.6144, 0.125, 0.136], ["P", 0.8856, 0.375, 0.136], ["P", 0.6144, 0.625, 0.136], ["P", 0.8856, 0.875, 0.136], ["Ga", 0.0062, 0.9935, 0.0932], ["In", 0.2532, 0.248, 0.0907], ["Ga", 0.003, 0.4974, 0.0892], ["In", 0.2559, 0.7434, 0.0879], ["Ga", 0.5034, 0.9942, 0.0929], ["In", 0.7563, 0.247, 0.0906], ["Ga", 0.5023, 0.4988, 0.0896], ["In", 0.7538, 0.7438, 0.089], ["P", 0.1252, 0.3781, 0.0427], ["P", 0.3943, 0.1171, 0.0492], ["P", 0.1258, 0.8825, 0.0467], ["P", 0.3872, 0.6107, 0.0373], ["P", 0.6285, 0.3835, 0.0458], ["P", 0.8908, 0.1115, 0.0494], ["P", 0.6132, 0.8733, 0.0462], ["P", 0.889, 0.6177, 0.0413], ["Ga", 0.0245, 0.2242, 0.0088], ["In", 0.2539, 0.0148, 0.9971], ["Ga", 0.9933, 0.7717, 0.0055], ["In", 0.2899, 0.4492, 0.9895], ["Ga", 0.5253, 0.2367, 0.0089], ["In", 0.7633, 0.981, 0.0003], ["Ga", 0.5137, 0.741, 0.999], ["In", 0.7418, 0.5115, 0.9909], ["O", 0.9234, 0.4466, 0.7677], ["O", 0.3948, 0.2528, 0.5809], ["N", 0.4012, 0.065, 0.9465], ["Ti", 0.5463, 0.1314, 0.8459], ["Ti", 0.5053, 0.8637, 0.626], ["O", 0.6673, 0.3654, 0.5175], ["O", 0.5208, 0.5843, 0.5569], ["O", 0.0327, 0.9622, 0.7507], ["O", 0.5542, 0.0305, 0.6329], ["Ti", 0.9275, 0.4294, 0.7053], ["O", 0.9378, 0.4787, 0.4963], ["O", 0.1656, 0.5819, 0.474], ["O", 0.2884, 0.373, 0.7068], ["O", 0.693, 0.605, 0.6633], ["O", 0.4949, 0.5152, 0.8019], ["O", 0.2858, 0.1024, 0.5186], ["O", 0.5164, 0.9937, 0.8797], ["Ti", 0.9615, 0.8187, 0.9248], ["Ti", 0.0468, 0.4502, 0.8064], ["O", 0.7934, 0.0738, 0.6773], ["Ti", 0.634, 0.9289, 0.8006], ["Ti", 0.9305, 0.5621, 0.5443], ["O", 0.2293, 0.1032, 0.6087], ["O", 0.6569, 0.1521, 0.9783], ["O", 0.7684, 0.6193, 0.5447], ["O", 0.7448, 0.4602, 0.7252], ["Hf", 0.9493, 0.1045, 0.544], ["O", 0.7187, 0.7974, 0.8219], ["O", 0.9572, 0.9282, 0.5004], ["Hf", 0.0227, 0.1358, 0.9148], ["Ti", 0.2307, 0.2371, 0.5765], ["Ti", 0.6574, 0.7648, 0.9222], ["O", 0.8005, 0.0058, 0.5734], ["Ti", 0.6972, 0.0213, 0.5235], ["N", 0.8513, 0.1563, 0.8926], ["Ti", 0.3677, 0.9087, 0.9178], ["Ti", 0.8427, 0.1412, 0.832], ["O", 0.1807, 0.8226, 0.7991], ["O", 0.4159, 0.308, 0.9745], ["O", 0.6246, 0.594, 0.4739], ["O", 0.6686, 0.9284, 0.9397], ["O", 0.3356, 0.8906, 0.7416], ["O", 0.2549, 0.5459, 0.5651], ["Ti", 0.7574, 0.6533, 0.7146], ["Ti", 0.1825, 0.9335, 0.7193], ["Ti", 0.2587, 0.4859, 0.5104], ["O", 0.2204, 0.334, 0.5179], ["Ti", 0.4761, 0.1165, 0.5873], ["O", 0.9731, 0.5387, 0.847], ["O", 0.6121, 0.1912, 0.9001], ["O", 0.3603, 0.2839, 0.7881], ["O", 0.5206, 0.4034, 0.715], ["Hf", 0.5841, 0.6617, 0.8179], ["O", 0.0478, 0.7138, 0.9521], ["O", 0.6328, 0.7893, 0.6054], ["Hf", 0.3941, 0.5955, 0.6018], ["Ti", 0.5649, 0.0597, 0.9315], ["O", 0.0256, 0.2913, 0.7245], ["O", 0.2923, 0.9162, 0.8615], ["O", 0.9187, 0.5975, 0.6995], ["Ti", 0.3818, 0.4915, 0.6912], ["O", 0.1089, 0.7604, 0.7157], ["O", 0.8424, 0.2995, 0.8249], ["O", 0.9232, 0.2297, 0.9623], ["O", 0.8633, 0.7112, 0.617], ["O", 0.4751, 0.806, 0.946], ["O", 0.4926, 0.4972, 0.6435], ["O", 0.8405, 0.3696, 0.66], ["O", 0.3916, 0.2224, 0.8671], ["Ti", 0.7666, 0.2395, 0.935], ["Ti", 0.3607, 0.9171, 0.8017], ["O", 0.1975, 0.3412, 0.6183], ["O", 0.4015, 0.4797, 0.4879], ["O", 0.8781, 0.1199, 0.7641], ["O", 0.0443, 0.9724, 0.5789], ["O", 0.6921, 0.4645, 0.5957], ["Ti", 0.4659, 0.7644, 0.7328], ["O", 0.208, 0.9136, 0.6622], ["O", 0.2486, 0.8822, 0.9505], ["O", 0.9366, 0.7167, 0.7815], ["Hf", 0.8717, 0.6853, 0.8402], ["N", 0.1625, 0.0999, 0.705], ["O", 0.0546, 0.2296, 0.5645], ["N", 0.9949, 0.4655, 0.5857], ["N", 0.8321, 0.233, 0.5846], ["O", 0.4709, 0.0369, 0.8019], ["O", 0.6343, 0.2637, 0.6333], ["O", 0.9823, 0.9313, 0.6671], ["Hf", 0.8581, 0.9773, 0.7228], ["O", 0.0583, 0.125, 0.4862], ["O", 0.2798, 0.5506, 0.6492], ["O", 0.3893, 0.7633, 0.609], ["Ti", 0.2511, 0.2145, 0.8257], ["Ti", 0.11, 0.032, 0.6438], ["Hf", 0.1114, 0.9363, 0.8453], ["Ti", 0.1281, 0.5203, 0.6197], ["O", 0.3935, 0.9059, 0.4755], ["O", 0.1395, 0.15, 0.9715], ["N", 0.1185, 0.2935, 0.8079], ["O", 0.8124, 0.7341, 0.9033], ["O", 0.1409, 0.5585, 0.78], ["O", 0.2397, 0.3881, 0.9319], ["N", 0.6908, 0.0699, 0.8279], ["O", 0.6099, 0.3019, 0.7951], ["Ti", 0.6878, 0.3054, 0.5751], ["Ti", 0.0925, 0.7103, 0.7709], ["O", 0.4358, 0.9625, 0.5683], ["O", 0.5764, 0.6938, 0.8805], ["O", 0.3891, 0.6303, 0.7238], ["O", 0.5119, 0.8265, 0.682], ["O", 0.9985, 0.0709, 0.8323], ["Ti", 0.4805, 0.3751, 0.7743], ["Ti", 0.0473, 0.8533, 0.539], ["O", 0.7504, 0.3949, 0.9405], ["N", 0.8954, 0.8784, 0.9743], ["O", 0.6468, 0.6662, 0.9712], ["O", 0.9968, 0.804, 0.8593], ["O", 0.201, 0.8433, 0.518], ["Hf", 0.723, 0.0972, 0.6228], ["Hf", 0.157, 0.2769, 0.6821], ["Ti", 0.726, 0.6577, 0.606], ["O", 0.6002, 0.086, 0.4756], ["O", 0.1734, 0.18, 0.885], ["Hf", 0.652, 0.4206, 0.6663], ["O", 0.6236, 0.683, 0.7472], ["O", 0.0265, 0.189, 0.6443], ["O", 0.8117, 0.1244, 0.5018], ["O", 0.738, 0.5619, 0.8205], ["Hf", 0.3136, 0.2326, 0.9238], ["O", 0.6922, 0.871, 0.5066], ["Hf", 0.9825, 0.7505, 0.668], ["Ti", 0.9607, 0.3112, 0.611], ["Ti", 0.3262, 0.955, 0.5249], ["O", 0.053, 0.966, 0.9086], ["Hf", 0.7547, 0.4099, 0.7904], ["O", 0.823, 0.7963, 0.7031], ["Hf", 0.0541, 0.145, 0.766], ["O", 0.0899, 0.6701, 0.6268], ["N", 0.4825, 0.8076, 0.7964], ["O", 0.6993, 0.9453, 0.7508], ["Ti", 0.6405, 0.5264, 0.5283], ["N", 0.6142, 0.1453, 0.5607], ["O", 0.0078, 0.7003, 0.5378], ["O", 0.2118, 0.0674, 0.8009], ["O", 0.0601, 0.4383, 0.6672]]}, "definitions": "The barrier for holes is the channel's valence edge less the insulator's, and that for electrons is the insulator's conduction edge less the channel's. By our own rule, the glass's valence edge passes over one filled level for every 20 anions, which in oxides usually puts it 0.2 to 0.7 eV under the highest, and with nitrogen can put it further. Its conduction edge passes over up to as many empty levels that are spread over fewer than ten atoms.", "run_times": ["r²SCAN and HSE06 on the channel's crystal in our DFT code (8 atoms): 85 s on 16 vCPUs (Intel Xeon).", "melt, quench and vibrations of the glass with PET-MAD, 6 runs (105 atoms): 2,094 to 2,647 s each on 4 vCPUs (AMD EPYC).", "r²SCAN relaxation of the glass in our DFT code, 6 runs (105 atoms): 173 to 1,359 s each on 16 vCPUs (AMD EPYC, Intel Xeon).", "levels of the glass in our DFT code, once with HSE06 and twice with dielectric-dependent PBE0, 6 runs (105 atoms): 289 to 811 s each on 16 vCPUs (AMD EPYC, Intel Xeon).", "melt and quench of the insulator on the channel with PET-MAD, 10 runs (233 atoms): 1,089 to 1,307 s each on 16 vCPUs (AMD EPYC).", "r²SCAN relaxation of the stack in our DFT code, 10 runs (233 atoms): 223 to 897 s each on 16 vCPUs (AMD EPYC, Intel Xeon)."]}